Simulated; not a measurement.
{"formula": "Ba2MgZn4In3", "space_group": "P-4m2", "property": "orbital make-up of the electronic states", "method": {"name": "r²SCAN, with Löwdin's projections of the states", "program": "our DFT code", "known_error": "In our tests on 61 crystals, our DFT code and VASP agreed within 0.05 eV on a centre and 1 point on a share nine times in ten, but another choice of orbitals often changes a share by 10 to 60% of itself, and typically moves a centre by 0.1 eV, or by 0.3 for an early metal's d and 0.7 for a metal's p."}, "notes": ["Our DFT code projects the states on free atoms' orbitals, made orthogonal by Löwdin's method, and our own script averages over energy, so counts and shares are approximate.", "A shell's centre is the mean energy of the middle 80% of its filled states, over all its element's atoms, and its marks are the means around their 10% and 90% points. Its count includes its share of the bonds, so a formally empty shell has one too.", "In our tests against measurement (in arXiv:1505.05245 and arXiv:2007.11150), r²SCAN put the d states of Zn and Cd 1.6 to 3.2 eV too high.", "Energies are from the Fermi level, and states are counted down to −17 eV. A shell may have gaps between its marks, so its centre is a mean and needn't be a level. Weight in a distant band can pull a mark far out, and the centre too.", "Densities of states are of both spins, and are converged to about 5%, except beside narrow peaks and in dips. Those at the Fermi level are averaged over about 0.1 eV, so beside a steep edge they take in its tail.", "The rest of the states lies in shells that aren't named, such as most elements' outer s, or in no orbital, as between the atoms. Most metals' empty p shells aren't projected on, so their neighbours' counts and shares take in part of that weight.", "The empty d shell of Ba is projected on for the shares, and not for the counts.", "The d shell of Ba is wide enough to take in part of the neighbours' states, so its weight at the Fermi level can be too high.", "These states are calculated without spin–orbit coupling, which would split Ba 5p and In 5p."], "values": {"filled_shells": {"Ba 5p": {"electrons_per_atom": 6.0, "centre_eV": -13.59, "lower_mark_eV": -13.7, "upper_mark_eV": -13.3}, "Zn 3d": {"electrons_per_atom": 10.0, "centre_eV": -7.28, "lower_mark_eV": -7.5, "upper_mark_eV": -7.2}, "In 5s": {"electrons_per_atom": 1.6, "centre_eV": -5.39, "lower_mark_eV": -7.8, "upper_mark_eV": -2.1}, "In 5p": {"electrons_per_atom": 3.3, "centre_eV": -1.92, "lower_mark_eV": -5.7, "upper_mark_eV": -0.3}}, "states_at_the_fermi_level_per_eV_per_atom": 0.49, "mean_states_per_eV_per_atom_in_ranges_from_the_fermi_level": {"−1.5 to 0 eV": 0.53, "−0.3 to 0 eV": 0.59, "0 to 0.3 eV": 0.44, "0 to 1.5 eV": 0.33}, "shares_at_the_fermi_level_percent": {"In 5p": 39, "Ba 5d": 33, "In 5s": 2, "Zn 3d": 1, "the rest": 25}, "states_at_the_fermi_level_per_eV_per_atom_of_its_element": {"Ba 5d": 0.81, "Zn 3d": 0.009, "In 5s": 0.032, "In 5p": 0.63}}, "structure": {"cell": {"a": 4.724, "c": 11.455}, "sites": [["Ba", "2g", 0, 0.5, 0.2587], ["Mg", "1a", 0, 0, 0], ["Zn", "1c", 0.5, 0.5, 0.5], ["Zn", "1d", 0, 0, 0.5], ["Zn", "2g", 0, 0.5, 0.8667], ["In", "1b", 0.5, 0.5, 0], ["In", "2g", 0, 0.5, 0.626]], "relaxed_in": "r²SCAN", "starting_structure": "a calculated one from the Alexandria database"}, "ground_state": {"method": "r²SCAN", "program": "our DFT code", "energy_above_hull_meV_per_atom": 68, "magnetic_order": "none"}, "notes_on_the_results": {"notes": ["Within 1.5 eV of the Fermi level the density of states, per eV and atom and averaged over about 0.1 eV, is highest (0.73) at −0.70 eV. It stays above half of that from −1.43 to +0.58 eV. Within 1.5 eV of the Fermi level it is lowest (0.18) at the upper end of that range."]}, "run_times": {"this_property": ["Our DFT code, r²SCAN single point with density of states, 2 runs (10 atoms, 192 k-points, 1,176-point k-mesh for the density of states): 33 to 35 s each on 16 vCPUs (AMD EPYC).", "Of these, the runs added for the analysis of the shells (methods run: r²SCAN) used 8.8 vCPU-minutes.", "Of these, the runs added for the analysis of the Fermi level (methods run: r²SCAN) used 9.3 vCPU-minutes.", "A calculation may also rest on runs that weren't added for it."]}}